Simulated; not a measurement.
{"formula": "LiTi3Se6", "space_group": "P-3m1", "property": "Bader charges", "method": {"name": "r²SCAN+rVV10, with Bader's analysis of the density", "program": "our DFT code", "known_error": "In our tests on over 100 crystals, our DFT code's and VASP's mean charges of an element differed by 0.01 e in the median, and by about 0.3 e at most, in perchlorates, where our DFT code's match a calculation with all the electrons."}, "notes": ["Sites are numbered by element in the order of the structure's list, and are given only where an element's atoms differ by 0.05 e or more.", "A Bader charge is not an oxidation state: in a salt it's usually smaller, and in an alloy it also counts how the atoms share the space.", "Our own script averages the atoms' charges, and gives any maximum of the density on a bond between two like atoms of a non-metal or metalloid to those atoms.", "Electrons between the atoms, as in an electride, count as an atom's unless the density has a maximum there.", "The remaining notes are on the crystal's structure and ground state.", "Without a U, r²SCAN+rVV10 can turn an insulating sulfide or selenide with moments into a metal, as r²SCAN did GaV₄S₈ in our tests, though most such metals had no gap in HSE06 either."], "caution": "The crystal's structure or ground state is in some doubt; see the notes after the results.", "values": {"mean_charges_e": {"Li": 0.89, "Ti": 1.68, "Se": -0.99}, "charges_of_unlike_sites_e": {"Se1": -1.22, "Se2": -0.87, "Se3": -0.89}, "mean_basin_volumes_Å3": {"Li": 3.5, "Ti": 9.7, "Se": 28.8}}, "structure": {"cell": {"a": 3.578, "c": 18.547}, "sites": [["Li", "1a", 0, 0, 0], ["Ti", "1b", 0, 0, 0.5], ["Ti", "2c", 0, 0, 0.1768], ["Se", "2d", "1/3", "2/3", 0.0911], ["Se", "2d", "1/3", "2/3", 0.4187], ["Se", "2d", "1/3", "2/3", 0.7439]], "relaxed_in": "r²SCAN+rVV10", "starting_structure": "a calculated one from the Materials Project"}, "ground_state": {"method": "r²SCAN+rVV10", "program": "our DFT code", "energy_above_hull_meV_per_atom": 14, "magnetic_order": "ferromagnetic", "kind_of_order_is_decided_in_this_method": false}, "notes_on_the_results": {"notes": ["The remaining notes are on the crystal's structure and ground state.", "The crystal's relaxation moved far from the starting structure.", "The crystal lies 14 meV per atom above another structure of this formula, one built by analogy with a form of MnTi₃Se₆, in space group R-3.", "The magnetic order is undecided, since the lowest states are too close to rank with confidence. DFT often gives a metal weak moments that the real one lacks, so this one's may not be real."]}, "run_times": {"this_property": ["Our DFT code, r²SCAN+rVV10 single point with Bader charges (10 atoms, 450 k-points, spin-polarised): 40 s on 16 vCPUs (AMD EPYC)."]}}